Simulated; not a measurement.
{"series": "the passivants of one O vacancy (at O135, a vacancy of O) in a stack of amorphous Al₂O₃ on amorphous InGa₃Zn₂O₈, by the passivant", "what_changes": "the passivant", "about": "These values are gathered from the members' own records, and the series may have further members that aren't given here. A pair of members is compared in the methods that have both. The methods disagree on it if two put it in opposite orders, each by more than any stated margin, and it's otherwise too close to tell if one is within that margin. Signs are counted likewise. A percentage is null where the mean size is within the margin. Agreement between methods doesn't show that they're right.", "quantities": [{"quantity": "the binding energy against the free atoms or radicals, in eV, with the Fermi level at mid-gap in amorphous InGa₃Zn₂O₈", "methods_and_checks": ["Plane-wave PAW DFT, with waves that fade out about a cutoff of 510 eV and end at 561, the one k-point (¼, ¼, ¼) and 0.01 eV of Gaussian smearing. The meta-GGA r²SCAN and the screened hybrid HSE06 each relaxed all the atoms, at a fixed lattice. The learned potential PET-MAD proposed the forms. Each defect is in its lowest held charge, and a group such as OH is whole unless a note says otherwise. A layer's band edges are calculated apart, in the same functional on a k-mesh, and lined up by the potential at its inner atoms. They are the bulk material's, and lack a thin layer's confinement, though a monolayer's are those of the lone sheet. A crystal's have r²SCAN's shift from spin–orbit coupling, which nothing else has, and a glass's lie in the tails of its bands. Against 10 measured activation energies of H₂'s reaction with dangling bonds and of the H's loss, with zero-point terms, HSE06 was 0.35 eV off on average (16% of their size). That missed our marks, but beat predicting no change between like cases. The others' mean misses were: HISS 0.36 eV (17%), r²SCAN 0.39 eV (18%). At the Si and Ge of a channel, its barriers counted from H₂ in the gas were on average 0.33 eV too low (21%), and its energies to free an H atom 0.48 eV too high (18%). Some of the measured barriers count from H₂ dissolved in the oxide, which could move that first error by 0.1 eV (6%) either way. Those are all in Si, SiGe, SiC or SiO₂, and no other material's, passivant's or step's energy was checked. r²SCAN's anharmonic X–H stretches were on average 2.6% from 12 measured ones, some of them on free surfaces. That failed our check, as it did no better between like cases than predicting no change. Against 10 measured levels of dangling bonds at Si and SiC under SiO₂, HSE06 was 0.58 eV off on average (28% of the gap). That failed our check, as it did no better between like cases than predicting no change. On Si its +1/0 levels were on average 0.31 eV too low (28%), and its 0/−1 levels 0.13 eV too high (12%). On SiC those of a C adatom over a second-layer C, which may not be the measured centre, were 2.01 eV too high (62%). Against 46 measured levels of main-group defects in bulk crystals, placed in the middle of such stacks' channels, HSE06 gave a value for 43, and was 0.13 eV off on average (7% of the gap). That missed our marks, but beat predicting no change between like cases. Against 24 measured levels of transition metals placed likewise, HSE06 was 0.18 eV off on average (13% of the gap). That passed our check. Against 9 measured levels in insulators, which are less surely assigned, HSE06 gave a value for 7, and was 0.54 eV off on average (8% of the insulator's calculated gap), mostly too low. That missed our marks, but beat predicting no change between like cases. Against 36 measured valence offsets at insulators, HSE06 was 0.73 eV off on average (36% of their size), mostly too low. That missed our marks, but beat predicting no change between like cases. HSE06's isotropic hyperfine couplings were a median of 22% from 9 measured ones. That missed our marks, but beat predicting no change between like cases."], "members": [{"member": "2 H", "note": "At mid-gap HSE06 has the charge +2 when bare, and +4 with the passivant. In HSE06's charge +4 the passivant has left the vacancy's neighbours, and bonds only to O247 and O208. That charge's energies and levels are those of the open vacancy with the passivant beside it.", "HSE06": 7.32, "HISS": 7.63, "r²SCAN": 6.75}, {"member": "H", "note": "At mid-gap HSE06 has the charge +2 when bare, and +3 with the passivant. In HSE06's charge +3 the passivant has left the vacancy's neighbours, and bonds only to O109. That charge's energies and levels are those of the open vacancy with the passivant beside it. In HSE06's charge +2 the passivant has left the vacancy's neighbours, and bonds only to O67. The vacancy has itself moved or spread, so that charge's energies and levels include a rearrangement, which the bare defect's may lack. In HSE06's charge +1 the passivant has left the vacancy's neighbours, and bonds only to O67. The vacancy has itself moved or spread, so that charge's energies and levels include a rearrangement, which the bare defect's may lack. With the passivant: In HSE06 these atoms have left their sites in the clean stack, by up to 2.6 Å: in charge +2 and +1, O67. The energies and levels of such a charge include that rearrangement. With the passivant: In HSE06's charge +3 the stack has rebonded well beyond the defect, and an atom over 5 Å away has moved by over 1 Å. Its energy and levels include that rearrangement."}, {"member": "N", "note": "At mid-gap HSE06 has the charge +2 when bare, and +5 with the passivant. In HSE06's charge +5 the passivant has left the vacancy's neighbours, and bonds only to O109 and O208. That charge's energies and levels are those of the open vacancy with the passivant beside it. In HSE06's charge +4 the passivant has left the vacancy's neighbours, and bonds only to O208 and O256. That charge's energies and levels are those of the open vacancy with the passivant beside it. With the passivant: In HSE06 the search found a lower electronic state for charge +3, whose energy is given without a relaxation of its own. With the passivant: In HSE06 these atoms have left their sites in the clean stack, by up to 2.8 Å: in charge +5 and +4, O208 and O236; in charge +3, Ga32, O236 and O256; in charge +2, O256. The energies and levels of such a charge include that rearrangement. With the passivant: In charge +3 the atoms ended in different forms in HSE06 and r²SCAN, so part of their difference is one of structure. With the passivant: In HSE06's charge +5, +4 and +3 the stack has rebonded well beyond the defect, and an atom over 5 Å away has moved by over 1 Å. Its energy and levels include that rearrangement. With the passivant: In HSE06 the far atoms' potential fits the model of charge +5 poorly, so its correction is less sure.", "r²SCAN": 2.13}]}, {"quantity": "the energy that passivation takes up, in eV, with atoms exchanged with their elements and the Fermi level at mid-gap in amorphous InGa₃Zn₂O₈", "methods_and_checks": ["Plane-wave PAW DFT, with waves that fade out about a cutoff of 510 eV and end at 561, the one k-point (¼, ¼, ¼) and 0.01 eV of Gaussian smearing. The meta-GGA r²SCAN and the screened hybrid HSE06 each relaxed all the atoms, at a fixed lattice. The learned potential PET-MAD proposed the forms. Each defect is in its lowest held charge, and a group such as OH is whole unless a note says otherwise. A layer's band edges are calculated apart, in the same functional on a k-mesh, and lined up by the potential at its inner atoms. They are the bulk material's, and lack a thin layer's confinement, though a monolayer's are those of the lone sheet. A crystal's have r²SCAN's shift from spin–orbit coupling, which nothing else has, and a glass's lie in the tails of its bands. Against 10 measured activation energies of H₂'s reaction with dangling bonds and of the H's loss, with zero-point terms, HSE06 was 0.35 eV off on average (16% of their size). That missed our marks, but beat predicting no change between like cases. The others' mean misses were: HISS 0.36 eV (17%), r²SCAN 0.39 eV (18%). At the Si and Ge of a channel, its barriers counted from H₂ in the gas were on average 0.33 eV too low (21%), and its energies to free an H atom 0.48 eV too high (18%). Some of the measured barriers count from H₂ dissolved in the oxide, which could move that first error by 0.1 eV (6%) either way. Those are all in Si, SiGe, SiC or SiO₂, and no other material's, passivant's or step's energy was checked. r²SCAN's anharmonic X–H stretches were on average 2.6% from 12 measured ones, some of them on free surfaces. That failed our check, as it did no better between like cases than predicting no change. Against 10 measured levels of dangling bonds at Si and SiC under SiO₂, HSE06 was 0.58 eV off on average (28% of the gap). That failed our check, as it did no better between like cases than predicting no change. On Si its +1/0 levels were on average 0.31 eV too low (28%), and its 0/−1 levels 0.13 eV too high (12%). On SiC those of a C adatom over a second-layer C, which may not be the measured centre, were 2.01 eV too high (62%). Against 46 measured levels of main-group defects in bulk crystals, placed in the middle of such stacks' channels, HSE06 gave a value for 43, and was 0.13 eV off on average (7% of the gap). That missed our marks, but beat predicting no change between like cases. Against 24 measured levels of transition metals placed likewise, HSE06 was 0.18 eV off on average (13% of the gap). That passed our check. Against 9 measured levels in insulators, which are less surely assigned, HSE06 gave a value for 7, and was 0.54 eV off on average (8% of the insulator's calculated gap), mostly too low. That missed our marks, but beat predicting no change between like cases. Against 36 measured valence offsets at insulators, HSE06 was 0.73 eV off on average (36% of their size), mostly too low. That missed our marks, but beat predicting no change between like cases. HSE06's isotropic hyperfine couplings were a median of 22% from 9 measured ones. That missed our marks, but beat predicting no change between like cases."], "members": [{"member": "2 H", "note": "At mid-gap HSE06 has the charge +2 when bare, and +4 with the passivant. In HSE06's charge +4 the passivant has left the vacancy's neighbours, and bonds only to O247 and O208. That charge's energies and levels are those of the open vacancy with the passivant beside it.", "HSE06": -2.79, "HISS": -3.1, "r²SCAN": -2.08}, {"member": "H", "note": "At mid-gap HSE06 has the charge +2 when bare, and +3 with the passivant. In HSE06's charge +3 the passivant has left the vacancy's neighbours, and bonds only to O109. That charge's energies and levels are those of the open vacancy with the passivant beside it. In HSE06's charge +2 the passivant has left the vacancy's neighbours, and bonds only to O67. The vacancy has itself moved or spread, so that charge's energies and levels include a rearrangement, which the bare defect's may lack. In HSE06's charge +1 the passivant has left the vacancy's neighbours, and bonds only to O67. The vacancy has itself moved or spread, so that charge's energies and levels include a rearrangement, which the bare defect's may lack. With the passivant: In HSE06 these atoms have left their sites in the clean stack, by up to 2.6 Å: in charge +2 and +1, O67. The energies and levels of such a charge include that rearrangement. With the passivant: In HSE06's charge +3 the stack has rebonded well beyond the defect, and an atom over 5 Å away has moved by over 1 Å. Its energy and levels include that rearrangement."}, {"member": "N", "note": "At mid-gap HSE06 has the charge +2 when bare, and +5 with the passivant. In HSE06's charge +5 the passivant has left the vacancy's neighbours, and bonds only to O109 and O208. That charge's energies and levels are those of the open vacancy with the passivant beside it. In HSE06's charge +4 the passivant has left the vacancy's neighbours, and bonds only to O208 and O256. That charge's energies and levels are those of the open vacancy with the passivant beside it. With the passivant: In HSE06 the search found a lower electronic state for charge +3, whose energy is given without a relaxation of its own. With the passivant: In HSE06 these atoms have left their sites in the clean stack, by up to 2.8 Å: in charge +5 and +4, O208 and O236; in charge +3, Ga32, O236 and O256; in charge +2, O256. The energies and levels of such a charge include that rearrangement. With the passivant: In charge +3 the atoms ended in different forms in HSE06 and r²SCAN, so part of their difference is one of structure. With the passivant: In HSE06's charge +5, +4 and +3 the stack has rebonded well beyond the defect, and an atom over 5 Å away has moved by over 1 Å. Its energy and levels include that rearrangement. With the passivant: In HSE06 the far atoms' potential fits the model of charge +5 poorly, so its correction is less sure.", "r²SCAN": 2.66}]}, {"quantity": "the level +3/+2 with the passivant, in eV over the valence edge of amorphous InGa₃Zn₂O₈", "methods_and_checks": ["Plane-wave PAW DFT, with waves that fade out about a cutoff of 510 eV and end at 561, the one k-point (¼, ¼, ¼) and 0.01 eV of Gaussian smearing. The meta-GGA r²SCAN and the screened hybrid HSE06 each relaxed all the atoms, at a fixed lattice. The learned potential PET-MAD proposed the forms. Each defect is in its lowest held charge, and a group such as OH is whole unless a note says otherwise. A layer's band edges are calculated apart, in the same functional on a k-mesh, and lined up by the potential at its inner atoms. They are the bulk material's, and lack a thin layer's confinement, though a monolayer's are those of the lone sheet. A crystal's have r²SCAN's shift from spin–orbit coupling, which nothing else has, and a glass's lie in the tails of its bands. Against 10 measured activation energies of H₂'s reaction with dangling bonds and of the H's loss, with zero-point terms, HSE06 was 0.35 eV off on average (16% of their size). That missed our marks, but beat predicting no change between like cases. The others' mean misses were: HISS 0.36 eV (17%), r²SCAN 0.39 eV (18%). At the Si and Ge of a channel, its barriers counted from H₂ in the gas were on average 0.33 eV too low (21%), and its energies to free an H atom 0.48 eV too high (18%). Some of the measured barriers count from H₂ dissolved in the oxide, which could move that first error by 0.1 eV (6%) either way. Those are all in Si, SiGe, SiC or SiO₂, and no other material's, passivant's or step's energy was checked. r²SCAN's anharmonic X–H stretches were on average 2.6% from 12 measured ones, some of them on free surfaces. That failed our check, as it did no better between like cases than predicting no change. Against 10 measured levels of dangling bonds at Si and SiC under SiO₂, HSE06 was 0.58 eV off on average (28% of the gap). That failed our check, as it did no better between like cases than predicting no change. On Si its +1/0 levels were on average 0.31 eV too low (28%), and its 0/−1 levels 0.13 eV too high (12%). On SiC those of a C adatom over a second-layer C, which may not be the measured centre, were 2.01 eV too high (62%). Against 46 measured levels of main-group defects in bulk crystals, placed in the middle of such stacks' channels, HSE06 gave a value for 43, and was 0.13 eV off on average (7% of the gap). That missed our marks, but beat predicting no change between like cases. Against 24 measured levels of transition metals placed likewise, HSE06 was 0.18 eV off on average (13% of the gap). That passed our check. Against 9 measured levels in insulators, which are less surely assigned, HSE06 gave a value for 7, and was 0.54 eV off on average (8% of the insulator's calculated gap), mostly too low. That missed our marks, but beat predicting no change between like cases. Against 36 measured valence offsets at insulators, HSE06 was 0.73 eV off on average (36% of their size), mostly too low. That missed our marks, but beat predicting no change between like cases. HSE06's isotropic hyperfine couplings were a median of 22% from 9 measured ones. That missed our marks, but beat predicting no change between like cases."], "members": [{"member": "H", "note": "In HSE06 these two charges are never the lowest together. In HSE06's charge +3 the passivant has left the vacancy's neighbours, and bonds only to O109. That charge's energies and levels are those of the open vacancy with the passivant beside it. In HSE06's charge +2 the passivant has left the vacancy's neighbours, and bonds only to O67. The vacancy has itself moved or spread, so that charge's energies and levels include a rearrangement, which the bare defect's may lack. In HSE06's charge +1 the passivant has left the vacancy's neighbours, and bonds only to O67. The vacancy has itself moved or spread, so that charge's energies and levels include a rearrangement, which the bare defect's may lack. With the passivant: In HSE06 these atoms have left their sites in the clean stack, by up to 2.6 Å: in charge +2 and +1, O67. The energies and levels of such a charge include that rearrangement. With the passivant: In HSE06's charge +3 the stack has rebonded well beyond the defect, and an atom over 5 Å away has moved by over 1 Å. Its energy and levels include that rearrangement.", "HSE06": 4.52, "HISS": 5.35, "TASK": 3.79}, {"member": "N", "note": "In HSE06 these two charges are never the lowest together. In HSE06's charge +5 the passivant has left the vacancy's neighbours, and bonds only to O109 and O208. That charge's energies and levels are those of the open vacancy with the passivant beside it. In HSE06's charge +4 the passivant has left the vacancy's neighbours, and bonds only to O208 and O256. That charge's energies and levels are those of the open vacancy with the passivant beside it. With the passivant: In HSE06 the search found a lower electronic state for charge +3, whose energy is given without a relaxation of its own. With the passivant: In HSE06 these atoms have left their sites in the clean stack, by up to 2.8 Å: in charge +5 and +4, O208 and O236; in charge +3, Ga32, O236 and O256; in charge +2, O256. The energies and levels of such a charge include that rearrangement. With the passivant: In charge +3 the atoms ended in different forms in HSE06 and r²SCAN, so part of their difference is one of structure. With the passivant: In HSE06's charge +5, +4 and +3 the stack has rebonded well beyond the defect, and an atom over 5 Å away has moved by over 1 Å. Its energy and levels include that rearrangement. With the passivant: In HSE06 the far atoms' potential fits the model of charge +5 poorly, so its correction is less sure.", "r²SCAN": 0.08}]}, {"quantity": "the level +2/+1 with the passivant, in eV over the valence edge of amorphous InGa₃Zn₂O₈", "methods_and_checks": ["Plane-wave PAW DFT, with waves that fade out about a cutoff of 510 eV and end at 561, the one k-point (¼, ¼, ¼) and 0.01 eV of Gaussian smearing. The meta-GGA r²SCAN and the screened hybrid HSE06 each relaxed all the atoms, at a fixed lattice. The learned potential PET-MAD proposed the forms. Each defect is in its lowest held charge, and a group such as OH is whole unless a note says otherwise. A layer's band edges are calculated apart, in the same functional on a k-mesh, and lined up by the potential at its inner atoms. They are the bulk material's, and lack a thin layer's confinement, though a monolayer's are those of the lone sheet. A crystal's have r²SCAN's shift from spin–orbit coupling, which nothing else has, and a glass's lie in the tails of its bands. Against 10 measured activation energies of H₂'s reaction with dangling bonds and of the H's loss, with zero-point terms, HSE06 was 0.35 eV off on average (16% of their size). That missed our marks, but beat predicting no change between like cases. The others' mean misses were: HISS 0.36 eV (17%), r²SCAN 0.39 eV (18%). At the Si and Ge of a channel, its barriers counted from H₂ in the gas were on average 0.33 eV too low (21%), and its energies to free an H atom 0.48 eV too high (18%). Some of the measured barriers count from H₂ dissolved in the oxide, which could move that first error by 0.1 eV (6%) either way. Those are all in Si, SiGe, SiC or SiO₂, and no other material's, passivant's or step's energy was checked. r²SCAN's anharmonic X–H stretches were on average 2.6% from 12 measured ones, some of them on free surfaces. That failed our check, as it did no better between like cases than predicting no change. Against 10 measured levels of dangling bonds at Si and SiC under SiO₂, HSE06 was 0.58 eV off on average (28% of the gap). That failed our check, as it did no better between like cases than predicting no change. On Si its +1/0 levels were on average 0.31 eV too low (28%), and its 0/−1 levels 0.13 eV too high (12%). On SiC those of a C adatom over a second-layer C, which may not be the measured centre, were 2.01 eV too high (62%). Against 46 measured levels of main-group defects in bulk crystals, placed in the middle of such stacks' channels, HSE06 gave a value for 43, and was 0.13 eV off on average (7% of the gap). That missed our marks, but beat predicting no change between like cases. Against 24 measured levels of transition metals placed likewise, HSE06 was 0.18 eV off on average (13% of the gap). That passed our check. Against 9 measured levels in insulators, which are less surely assigned, HSE06 gave a value for 7, and was 0.54 eV off on average (8% of the insulator's calculated gap), mostly too low. That missed our marks, but beat predicting no change between like cases. Against 36 measured valence offsets at insulators, HSE06 was 0.73 eV off on average (36% of their size), mostly too low. That missed our marks, but beat predicting no change between like cases. HSE06's isotropic hyperfine couplings were a median of 22% from 9 measured ones. That missed our marks, but beat predicting no change between like cases."], "members": [{"member": "H", "note": "In HSE06 these two charges are never the lowest together. In HSE06's charge +3 the passivant has left the vacancy's neighbours, and bonds only to O109. That charge's energies and levels are those of the open vacancy with the passivant beside it. In HSE06's charge +2 the passivant has left the vacancy's neighbours, and bonds only to O67. The vacancy has itself moved or spread, so that charge's energies and levels include a rearrangement, which the bare defect's may lack. In HSE06's charge +1 the passivant has left the vacancy's neighbours, and bonds only to O67. The vacancy has itself moved or spread, so that charge's energies and levels include a rearrangement, which the bare defect's may lack. With the passivant: In HSE06 these atoms have left their sites in the clean stack, by up to 2.6 Å: in charge +2 and +1, O67. The energies and levels of such a charge include that rearrangement. With the passivant: In HSE06's charge +3 the stack has rebonded well beyond the defect, and an atom over 5 Å away has moved by over 1 Å. Its energy and levels include that rearrangement.", "HSE06": 1.52, "HISS": 2.12, "TASK": 0.49}, {"member": "N", "note": "In HSE06 these two charges are never the lowest together. In HSE06's charge +5 the passivant has left the vacancy's neighbours, and bonds only to O109 and O208. That charge's energies and levels are those of the open vacancy with the passivant beside it. In HSE06's charge +4 the passivant has left the vacancy's neighbours, and bonds only to O208 and O256. That charge's energies and levels are those of the open vacancy with the passivant beside it. With the passivant: In HSE06 the search found a lower electronic state for charge +3, whose energy is given without a relaxation of its own. With the passivant: In HSE06 these atoms have left their sites in the clean stack, by up to 2.8 Å: in charge +5 and +4, O208 and O236; in charge +3, Ga32, O236 and O256; in charge +2, O256. The energies and levels of such a charge include that rearrangement. With the passivant: In charge +3 the atoms ended in different forms in HSE06 and r²SCAN, so part of their difference is one of structure. With the passivant: In HSE06's charge +5, +4 and +3 the stack has rebonded well beyond the defect, and an atom over 5 Å away has moved by over 1 Å. Its energy and levels include that rearrangement. With the passivant: In HSE06 the far atoms' potential fits the model of charge +5 poorly, so its correction is less sure.", "HSE06": 1.37, "HISS": 2.02, "TASK": 0.43, "r²SCAN": 0.44}], "agreement": {"margin": 0.05, "HISS against HSE06": {"on_each_member's_sign": {"agree": 2, "disagree": 0}, "on_each_pair's_order": {"agree": 1, "disagree": 0}, "mean_difference": 0.625, "mean_absolute_difference_as_percent_of_the_mean_size": 43.3, "mean_absolute_difference_in_changes_between_members_as_percent_of_their_mean_size": 33.3}, "TASK against HSE06": {"on_each_member's_sign": {"agree": 2, "disagree": 0}, "on_each_pair's_order": {"agree": 1, "disagree": 0}, "mean_difference": -0.985, "mean_absolute_difference_as_percent_of_the_mean_size": 68.2, "mean_absolute_difference_in_changes_between_members_as_percent_of_their_mean_size": 60.0}}}]}